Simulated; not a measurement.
{"fragment": "RhCl(PF3)2", "formula": "RhP2ClF6", "face": "RhAl(110)", "about": "Part of a network of reactions for the thermal atomic layer deposition of RhAl on itself. The slab was cut from the crystal at rev-vdW-DF2's lattice (a = 2.990 Å), and is 6.4 Å thick, with its lowest 50% of atoms held and Al and Rh outermost. In rev-vdW-DF2 it had the lowest surface energy of 8 endings of 5 low-index faces that aren't polar, each in its smallest cell, at chemical potentials midway between those of the film's equilibria with its two neighbouring solids. In rev-vdW-DF2's tests of this slab with Cl, CO and an adatom, a finer k-mesh than the energies' moved an energy of adsorption by up to 0.04 eV (2.3%), a wider cell (where the site was the same) by 0.009 eV (0.5%), and more held layers by 0.06 eV (3.7%), where the percentages are of those energies' mean size.", "method": "Plane-wave PAW DFT. rev-vdW-DF2 made the structures and vibrations, from starts that learned potentials proposed, and r²SCAN+rVV10, optB88-vdW and RPBE are single points on those structures. optB88-vdW is close kin to rev-vdW-DF2, so their agreement shows little, and RPBE has no dispersion, so it binds large fragments too weakly. A star marks what is adsorbed. Each fragment is alone in its cell on a clean face, where a film that grows is crowded and rough. Energies are electronic, with no zero-point energy unless they say so. The slab is Al56Rh56, with its lowest 56 atoms held, in a cell of 1.77 nm² by 25 Å, with a dipole correction. Its k-mesh is 2×2 shifted for structures and 2×2 shifted for energies, which are extrapolated from a Gaussian smearing of 0.2 eV. Each energy had a search for lower electronic states. rev-vdW-DF2's also tested for a magnet, and the other methods have spin only where it found one. Free molecules and solids were relaxed in rev-vdW-DF2 too, in cells and meshes of their own, and each method has one cutoff for them and the slab. Atoms count as bonded within 1.22 times the sum of their covalent radii plus 0.1 Å, and hollows of different stacking aren't told apart. Wavenumbers are with the slab held still, so by the reduced mass the stretch of a bond to one of its atoms is too low, by up to about half where that atom is much the lighter.", "search": "The learned potential PET-MAD relaxed 112 starts, which were made by bringing the free molecule down onto the face, and as that could put its centre on the slab, 72 more that were docked. It then tried 96 changes to the lowest. Another learned potential relaxed 144 more starts. DFT relaxed 4 of the proposed structures.", "known_errors": ["Against 9 binding energies of H, O and small molecules on Ru, Rh and Ir, derived from measurements, the mean absolute error was 0.33 eV (29% of the mean size) in rev-vdW-DF2, 0.49 (43%) in r²SCAN+rVV10, 0.33 (29%) in optB88-vdW and 0.29 (25%) in RPBE. In rev-vdW-DF2, all of them were too strong. RPBE's error is mostly that of NH₃ and two alkanes, which it binds too weakly or not at all. In rev-vdW-DF2, 7 differences between them of over 0.2 eV (0.61 on average) were 25% off, and 100% had the right sign. So rev-vdW-DF2 missed our pass mark (0.2 eV and 25%, with differences under 50% off and 85% right in sign). Trends between faces are barely tested. No measured case had a halogen, a precursor or a large ligand, or was on Mo or a compound.", "In all 26 whole reactions that were checked against tabulated enthalpies (of metal halides, carbonyls and RuO₄), all four methods put the way from the gaseous precursor to the film too far uphill, by a mean 1.6 to 1.9 eV a molecule (47% to 57% of the mean size). Their spread doesn't show this error, and how it's shared among the steps is unknown.", "A random 75 early fragments were searched again, about three times as hard and from another seed. In rev-vdW-DF2 that found a state over 0.1 eV lower (3% of a mean formation energy) in 6 of them, by at most 0.8 eV. The larger ones among them had had about 50 to 65 starts on PET-MAD, where later ones have 112."], "first_starts_that_became_something_else_on_PET-MAD": {"Rh(PF3)2* + Cl*": 49, "Rh(PF2)Cl(PF3)* + F*": 11, "Rh(PF2)(PF3)* + Cl* + F*": 1}, "adsorption_energy_eV": {"reaction": "RhCl(PF3)2(g) → RhCl(PF3)2*", "rev-vdW-DF2": -3.07, "r²SCAN+rVV10": -3.34, "optB88-vdW": -3.14, "RPBE": -1.56, "range": "1.78 eV, 64% of their mean size (0.27 eV without RPBE)", "signs": "agree"}, "formation_energy_eV": {"reaction": "Rh(solid) + HCl(g) + 6 HF(g) + 2 PH3(g) → RhCl(PF3)2* + 6.5 H2(g)", "rev-vdW-DF2": -5.76, "r²SCAN+rVV10": -6.49, "optB88-vdW": -6.16, "RPBE": -3.67, "range": "2.82 eV, 51% of their mean size (0.73 eV without RPBE)", "signs": "agree"}, "desorption": {"about": "Whole, by detailed balance with an ideal gas, assuming that every collision sticks with no barrier, on 15 sites a nm². It may react sooner. The adsorbate's atoms vibrate harmonically on a rigid slab, with imaginary modes and those under 50 cm⁻¹ raised to that, which understates the entropy of what is loosely bound.", "°C": [200, 300, 400], "rev-vdW-DF2_zero_point_change_on_adsorbing_eV": -0.02, "free_energy_of_adsorption_at_10_Pa_eV": {"rev-vdW-DF2": [-1.69, -1.42, -1.14], "r²SCAN+rVV10": [-1.96, -1.69, -1.41], "optB88-vdW": [-1.76, -1.48, -1.21], "RPBE": [-0.18, 0.1, 0.37]}, "log10_rate_constant_per_s": {"rev-vdW-DF2": [-14.4, -8.8, -5.0], "r²SCAN+rVV10": [-17.2, -11.2, -7.0], "optB88-vdW": [-15.1, -9.4, -5.5], "RPBE": [1.8, 4.5, 6.4], "range": [19.0, 15.7, 13.4], "range_without_RPBE": [2.8, 2.4, 2.0]}}, "in_rev-vdW-DF2": {"bonded": "Rh to 2 Al and 2 Rh; Cl to 1 Rh", "bonds_to_the_slab_Å": {"Rh1–Al(s)": [2.5, 2.5], "Rh1–Rh(s)": [2.85, 3.0], "Cl2–Rh(s)": [2.43]}, "own_bonds_Å": {"Rh1–Cl2": 2.5, "Rh1–P4": 2.21, "F3–P4": 1.58, "P4–F5": 1.59, "P4–F6": 1.59, "Rh1–P8": 2.21, "F7–P8": 1.59, "P8–F9": 1.58, "P8–F10": 1.59}, "bader_charge_e": -1.25, "bader_charges_e": {"Rh1": -0.7, "Cl2": -0.47, "F3": -0.79, "P4": 2.36, "F5": -0.81, "F6": -0.81, "F7": -0.81, "P8": 2.37, "F9": -0.79, "F10": -0.81}, "work_function_eV": {"clean": 5.02, "with_it": 5.37}, "d_band_centre_of_the_bonded_atoms_when_clean_eV": -1.62, "largest_move_of_a_slab_atom_Å": 0.1, "wavenumbers_cm-1": "18 25 27 35 44 64 71 75 84 122 164 168 171 195 207 242 245 256 329 339 348 359 474 485 764 779 783 789 797 836", "structure_Å": "Rh1 0.00 0.00 1.89; Cl2 -1.41 2.01 2.30; F3 -0.72 -1.56 4.63; P4 -0.99 -1.58 3.07; F5 -0.68 -3.12 2.86; F6 -2.57 -1.70 3.17; F7 3.17 -0.42 2.85; P8 1.82 0.39 3.08; F9 1.71 0.13 4.63; F10 2.47 1.84 3.18; Al(s) 1.34 0.83 -0.06; Al(s) -1.23 -0.99 -0.06; Rh(s) -1.18 1.67 -0.10; Rh(s) 1.28 -1.80 -0.15"}, "doubts": ["Some of these results are doubtful; see the notes after them."], "notes_on_the_results": {"doubts": ["In DFT 3 of its 4 starts didn't stay whole, and the lowest of those became Rh(PF3)2* + Cl*, so this minimum may be a high and short-lived one, whose energy is no guide to how strongly the face binds it."]}, "run_times": ["a search for a fragment's poses with the learned potential PET-MAD (122 atoms): 1,230 s on 16 vCPUs (AMD EPYC).", "relaxations with a learned potential, and not DFT (122 atoms): 36 s on one shared H100.", "rev-vdW-DF2 relaxation of a slab, 5 runs (112 to 122 atoms): 67 to 1,183 s each on 16 vCPUs (AMD EPYC, Intel Xeon).", "rev-vdW-DF2 single point on a slab, with a search for lower electronic states, 3 runs (112 to 122 atoms): 44 to 496 s each on 16 vCPUs (AMD EPYC).", "r²SCAN+rVV10 single point on a slab, with a search for lower electronic states, 2 runs (112 to 122 atoms): 171 to 207 s each on 16 vCPUs (AMD EPYC).", "optB88-vdW single point on a slab, with a search for lower electronic states, 2 runs (112 to 122 atoms): 58 to 68 s each on 16 vCPUs (AMD EPYC).", "RPBE single point on a slab, with a search for lower electronic states, 2 runs (112 to 122 atoms): 34 to 45 s each on 16 vCPUs (AMD EPYC).", "rev-vdW-DF2 force constants of an adsorbate by finite differences in the DFT code, 2 runs (122 atoms): 1,711 to 3,217 s each on 16 vCPUs (Intel Xeon)."]}